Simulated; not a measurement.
{"material": "amorphous Ta₇₄Zr₂₁Si₅ oxide", "nominal_atomic_percent": {"O": 70.33, "Si": 1.48, "Ta": 21.96, "Zr": 6.23}, "how_its_cells_were_made": "The learned potential PET-MAD-S 1.6 cooled 6 melts of about 100 atoms (starting temperature 3900 to 4400 K) at 85 to 98 K/ps, with its pressure corrected to DFT's, to 45% of their starting temperature, and then to 300 K in a few ps. VASP, in r²SCAN+rVV10 without spin, then relaxed each glass's atoms and volume at 0 K. Springs kept the hot anions from pairing. So fast a quench leaves more disorder than a real glass has, and the composition may really crystallise or unmix.", "cell": "Number 3 of 6. One cell's values scatter about the glass's.", "atoms_in_the_cell": {"O": 71, "Si": 1, "Ta": 22, "Zr": 7}, "structure": {"method": "A learned potential's quench, last relaxed in r²SCAN+rVV10 by our DFT code.", "cubic_cell_side_angstrom": 11.276, "positions_angstrom": {"O": [[2.47, 9.99, 2.47], [8.58, 9.96, 8.37], [9.11, 5.22, 0.66], [7.09, 0.49, 1.77], [9.91, 3.37, 4.09], [4.16, 2.34, 9.21], [7.77, 4.46, 3.05], [10.55, 0.59, 8.73], [7.29, 7.88, 4.93], [8.62, 0.23, 10.7], [8.39, 5.11, 5.44], [4.32, 0.43, 1.03], [6.11, 3.42, 1.09], [3.76, 3.16, 3.27], [8.23, 9.96, 3.19], [10.78, 6.13, 4.79], [7.18, 4.72, 10.2], [10.05, 0.24, 1.86], [3.31, 2.97, 0.87], [0.57, 3.54, 7.35], [0.14, 1.81, 5.2], [1.37, 9.47, 5.76], [1.8, 4.43, 4.25], [4.52, 7.55, 6.1], [5.04, 0.34, 3.39], [1.58, 0.79, 7.15], [1.23, 9.04, 0.22], [7.4, 8.87, 1.14], [1.88, 7.24, 7.72], [6.67, 9.07, 9.82], [10.04, 8.53, 6.44], [2.71, 0.73, 4.62], [2.24, 7.16, 4.93], [5.52, 9.06, 3.42], [9.73, 2.68, 1.72], [2.91, 9.67, 7.98], [4.0, 9.91, 5.58], [0.3, 9.21, 8.85], [5.71, 6.43, 11.27], [4.15, 2.49, 6.16], [1.74, 2.05, 9.56], [5.58, 4.22, 7.83], [11.08, 5.03, 2.39], [2.66, 10.81, 10.21], [8.85, 1.09, 4.23], [5.52, 4.75, 4.9], [2.3, 5.73, 2.22], [5.45, 7.04, 8.78], [8.07, 7.39, 8.01], [6.45, 2.26, 3.73], [6.34, 9.23, 7.24], [6.83, 2.53, 6.28], [4.84, 0.54, 7.52], [8.89, 6.93, 2.95], [1.54, 4.88, 9.53], [3.38, 7.88, 10.07], [10.66, 5.93, 7.64], [7.11, 1.83, 8.99], [1.12, 3.87, 0.47], [0.46, 7.99, 2.89], [9.97, 9.24, 0.83], [9.85, 2.97, 10.31], [4.69, 9.03, 0.78], [2.76, 4.94, 6.84], [6.32, 6.54, 2.36], [0.93, 2.35, 2.67], [10.6, 11.17, 6.32], [4.05, 4.73, 10.15], [0.22, 11.09, 3.63], [6.46, 10.86, 5.28], [9.31, 2.36, 7.57]], "Si": [[7.39, 8.82, 8.38]], "Ta": [[5.76, 8.86, 5.49], [1.2, 5.37, 7.81], [2.81, 8.4, 6.5], [2.65, 3.44, 10.38], [5.7, 2.29, 7.85], [5.65, 5.29, 9.36], [9.56, 5.17, 3.59], [9.01, 1.57, 9.39], [7.04, 3.78, 4.79], [7.31, 7.99, 2.87], [1.16, 11.26, 5.25], [5.22, 8.04, 10.55], [1.16, 6.43, 3.64], [7.29, 0.27, 3.68], [4.24, 10.22, 2.17], [1.99, 9.13, 9.82], [8.58, 10.46, 1.05], [10.49, 1.65, 3.29], [10.42, 3.94, 0.63], [10.32, 9.89, 7.66], [2.12, 3.79, 2.34], [11.07, 1.89, 7.1]], "Zr": [[3.59, 4.15, 5.25], [7.06, 5.1, 1.03], [0.34, 9.69, 1.91], [9.25, 6.7, 6.54], [5.06, 2.06, 1.98], [4.55, 0.6, 5.4], [2.99, 0.67, 8.62]]}}, "density": {"method": "The volume that VASP's r²SCAN+rVV10 gave after the learned potential's quench.", "known_error": "It was 4% from the measured density (root mean square) in 45 oxide glasses and dense films.", "g_per_cm3": 6.7}, "thermal_conductivity": {"method": "Calculated by the harmonic theory of Allen and Feldman, in r²SCAN+rVV10 without spin, by our plane-wave PAW DFT code. That relaxed the cell's atoms again at its volume, to 0.003 eV/Å, and found its force constants by perturbation theory, at 500 eV and Γ. They were interpolated to 4×4×4 wavevectors, with the long-ranged forces of the Born charges. A mode's diffusivity sums its couplings to the others by the heat flux, and we gave that sum's delta function a Gaussian's standard deviation of 1.1 meV, which is four spacings of the lower half of the modes. The modes have Bose–Einstein statistics, and the structure is frozen at every temperature. Anharmonicity, the long free paths of sound waves, any electrons' heat and a film's interfaces are left out.", "known_error": "It usually reads low, and it failed its check on films. For about 55 bulk oxide glasses at room temperature, it gave a median 0.8 of the measured value, and 0.65 to 1.1 for eight in ten. About a quarter of those were measured as diffusivities, which we multiplied by our own heat capacities. For 19 oxide and nitride films the median was 0.8 too, but that range was 0.5 to 1.6, and it predicted the changes between one laboratory's films no better than assuming none. In–Zn and In–Ga–Zn oxides read 0.45 to 0.75, and no oxide of Hf or Zr could be checked. Other temperatures are nearly unchecked, and the cold values can be much lower still, as Si₃N₄'s was at 100 K.", "cautions": ["Some of these results are doubtful; see the notes after them."], "at_300_k_w_per_m_k": 0.68, "along_x_y_and_z_at_300_k_w_per_m_k": [0.71, 0.672, 0.657], "by_temperature_w_per_m_k": {"100 K": 0.355, "150 K": 0.476, "200 K": 0.564, "250 K": 0.63, "300 K": 0.68, "400 K": 0.746, "500 K": 0.785, "600 K": 0.81}, "notes_on_the_results": {"cautions": ["In this cell, some interpolated modes away from Γ are imaginary, and are left out."]}}, "dielectric_response": {"method": "Perturbation theory in r²SCAN+rVV10 by our DFT code, on a shifted 2×2×2 mesh, with the ions' part from the harmonic modes at Γ. One soft mode can dominate that part in a cell.", "known_error": "These weren't themselves checked against measurements. In 356 oxide cells both constants were a median 2% above those of a method in VASP, whose static constant erred by about 25% against measured oxides. That one was 1.6 to 1.8 times too high for five of nine films with much La or Zr, and only 0.4 to 0.6 of the four highest measured constants, those of Nb₂O₅, SrTa₂O₆, LaLuO₃ and a bismuth borate.", "electronic_dielectric_constant": 4.1, "static_dielectric_constant": 17.9, "mean_born_charges_e": {"O": -2.43, "Si": 4.32, "Ta": 5.95, "Zr": 5.29}}, "run_times": ["r²SCAN+rVV10 relaxation, perturbation theory with a field and Allen–Feldman sums in our DFT code (101 atoms): 661 s on 16 vCPUs (AMD EPYC)."]}